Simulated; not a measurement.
{"formula": "Ti4Ir3Pd", "space_group": "Pmma", "property": "Bader charges", "method": {"name": "r²SCAN, with Bader's analysis of the density", "program": "our DFT code", "known_error": "In our tests on over 100 crystals, our DFT code's and VASP's mean charges of an element differed by 0.01 e in the median, and by about 0.3 e at most, in perchlorates, where our DFT code's match a calculation with all the electrons."}, "notes": ["Sites are numbered by element in the order of the structure's list, and are given only where an element's atoms differ by 0.05 e or more.", "A Bader charge is not an oxidation state: in a salt it's usually smaller, and in an alloy it also counts how the atoms share the space.", "Our own script averages the atoms' charges, and gives any maximum of the density on a bond between two like atoms of a non-metal or metalloid to those atoms.", "Electrons between the atoms, as in an electride, count as an atom's unless the density has a maximum there.", "The values leave out spin–orbit coupling."], "values": {"mean_charges_e": {"Ti": 1.5, "Ir": -1.65, "Pd": -1.04}, "charges_of_unlike_sites_e": {"Ir1": -1.63, "Ir2": -1.57, "Ir3": -1.76}, "mean_basin_volumes_Å3": {"Ti": 9.3, "Ir": 21.6, "Pd": 18.4}}, "structure": {"cell": {"a": 8.992, "b": 5.796, "c": 4.617}, "sites": [["Ti", "4g", 0, 0.2452, 0], ["Ti", "4k", 0.25, 0.2468, 0.4264], ["Ir", "2c", 0, 0, 0.5], ["Ir", "2e", 0.25, 0, 0.9058], ["Ir", "2f", 0.25, 0.5, 0.9237], ["Pd", "2d", 0, 0.5, 0.5]], "relaxed_in": "r²SCAN", "starting_structure": "a calculated one from the Alexandria database"}, "ground_state": {"method": "r²SCAN", "program": "our DFT code", "energy_above_hull_meV_per_atom": 37, "magnetic_order": "none"}, "run_times": {"this_property": ["Our DFT code, r²SCAN single point with Bader charges (16 atoms, 378 k-points): 21 s on 16 vCPUs (AMD EPYC)."]}}